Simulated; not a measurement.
{"formula": "BaSr2Ca2F10", "space_group": "I4/mmm", "property": "elastic stiffness", "method": {"name": "r²SCAN, from the stresses under strains of about 1% with the atoms relaxed, at 0 K", "program": "dft", "known_error": "In our tests of r²SCAN on semiconductors and insulators without moments, the bulk modulus was typically 6% from the measured one (167 crystals), and the shear modulus 4%, mostly too high (57)."}, "notes": ["The constants are the independent ones, in Voigt's notation, with x along a and y in the plane of a and b.", "The first three moduli are a polycrystal's, as Hill's means of Reuss's and Voigt's bounds, and they give the sound speeds and the Debye temperature. The hydrostatic bulk modulus is a single crystal's, in the limit of zero pressure. The minimum conductivity is Cahill's estimate of what vibrations alone would carry in the same solid fully disordered, at high temperature, and isn't the crystal's.", "An elastically stable crystal can still have unstable vibrations.", "The remaining notes are on the crystal's structure and ground state.", "The gap of a halide in r²SCAN is typically 25 to 35% too narrow, by our tests."], "structure": {"cell": {"a": 4.029, "c": 29.048}, "sites": [["Ba", "2a", 0, 0, 0], ["Sr", "4e", 0, 0, 0.3918], ["Ca", "4e", 0, 0, 0.2044], ["F", "4d", 0, 0.5, 0.25], ["F", "8g", 0, 0.5, 0.0576], ["F", "8g", 0, 0.5, 0.1585]], "relaxed_in": "r²SCAN", "starting_structure": "a calculated one, made by putting other elements into a structure from the Materials Project or the Crystallography Open Database and relaxing it with the learned potential PET-OMat"}, "values": {"bulk_modulus_GPa": 75.8, "shear_modulus_GPa": 33.8, "young_modulus_GPa": 88.2, "poisson_ratio": 0.31, "elastically_stable": true, "elastic_constants_GPa": {"C11": 114, "C12": 59.3, "C13": 48.4, "C33": 144, "C44": 29.1, "C66": 42.8}, "density_g_per_cm3": 4.1, "hydrostatic_bulk_modulus_GPa": 75.7, "bulk_modulus_bounds_GPa": [75.7, 76.0], "shear_modulus_bounds_GPa": [33.0, 34.6], "universal_anisotropy_index": 0.24, "bulk_over_shear_modulus": 2.25, "young_moduli_along_x_y_z_GPa": [78.4, 78.4, 117], "linear_compressibilities_along_x_y_z_per_TPa": [4.73, 4.73, 3.77], "longitudinal_sound_speed_km_per_s": 5.43, "transverse_sound_speed_km_per_s": 2.87, "mean_sound_speed_km_per_s": 3.21, "debye_temperature_K": 381, "minimum_lattice_thermal_conductivity_W_per_m_K": 0.99}, "ground_state": {"method": "r²SCAN", "program": "dft", "energy_above_hull_meV_per_atom": 32, "magnetic_order": "none"}, "run_times": {"this_property": ["r²SCAN relaxation in a fixed cell for the elastic constants, 2 runs (15 atoms, 81 k-points): 17 s (1 step) and 34 s (4 steps) on 4 vCPUs (Intel Xeon).", "r²SCAN relaxation in a fixed cell for the elastic constants, 3 runs (15 atoms, 81 k-points): from 10 s (3 steps) to 18 s (4 steps) on 16 vCPUs (AMD EPYC), summing to 42 s.", "Together these used 15 vCPU-minutes."]}}